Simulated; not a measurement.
{"formula": "Ca2Sn3", "space_group": "Cmce", "property": "electric field gradients and quadrupole couplings", "method": {"name": "r²SCAN", "program": "dft", "known_error": "In our tests on 74 crystals, 83 quadrupole couplings of various elements lay typically 10% from the measured ones, and within 25% four times in five, though small ones can be far off."}, "notes": ["The gradients are for atoms at rest. Vzz is the tensor's principal value of largest size. A coupling is the size of eQVzz/h, for the isotope's tabulated quadrupole moment Q (Stone, IAEA, INDC(NDS)-0833, 2021). A site's number counts its element's sites in the structure's order.", "Spin–orbit coupling is left out, which can move the gradients at and beside Sn. In our tests it moved some heavy elements' by next to nothing, and Bi's in Bi₂Se₃ by over half."], "caution": "Some of these results are doubtful; see the notes after them.", "structure": {"cell": {"a": 6.63, "b": 10.609, "c": 8.406}, "sites": [["Ca", "8f", 0, 0.1503, 0.3958], ["Sn", "4a", 0, 0, 0], ["Sn", "8e", 0.25, 0.3868, 0.25]], "relaxed_in": "r²SCAN", "starting_structure": "a calculated one from the Alexandria database"}, "values": {"sites": {"Ca": {"Vzz_1e21_V_per_m2": -0.46, "asymmetry": 0.57, "Vzz_axis": "at 31° to its shortest bond (to Sn)", "isotope": "43Ca", "quadrupole_coupling_size_MHz": 0.458, "highest_NQR_line_MHz": 0.095}, "Sn1": {"Vzz_1e21_V_per_m2": -9.95, "asymmetry": 0.08}, "Sn2": {"Vzz_1e21_V_per_m2": 19.3, "asymmetry": 0.68}}}, "ground_state": {"method": "r²SCAN", "program": "dft", "energy_above_hull_meV_per_atom": 137, "magnetic_order": "none"}, "notes_on_the_results": {"notes": ["At Ca, a coarser mesh of k-points changes the gradient by 5%.", "At Sn1 and Sn2, a coarser mesh of k-points may change the gradient by up to a quarter, or by 0.04 × 10²¹ V/m² where it is small.", "The remaining notes are on the crystal's structure and ground state.", "Another structure of this formula, one from Alexandria in space group P4/mbm, lies 84 meV per atom below the crystal."]}, "run_times": {"this_property": ["r²SCAN single point with electric field gradients, 2 runs (10 atoms): 8 s (600 k-points) and 46 s (1,350 k-points) on 16 vCPUs."]}}